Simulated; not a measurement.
{"property": "migration barrier of a dopant or an impurity", "host": "YF3", "host_structure": "orthorhombic", "guest": "Pd", "defect": "interstitial Pd", "charge": 2, "unpaired_electrons": 2, "choice_of_charge": "A rough first look in r²SCAN tried the charges +2, +1 and 0. This one was taken as the lowest of those over part of the gap. It needn't be the stable one at a given Fermi level.", "definition": "The highest point of the lowest path that was found on which the guest can travel without end in at least one direction, counted from the defect's lowest form (a form is a relaxed local minimum), at a fixed charge and spin. As for diffusion in equilibrium, the path needn't pass through that form, though a guest that starts there has to get out of it first. The guest may take a host atom's site while that atom stays beside it (within 3.3 Å for the lowest form, unless the path has a lower one, and about 4.6 Å on the way, or 0.3 Å more in the larger cell). It leaves out the energy to form the defect, and any trapping at others.", "method": "Plane-wave PAW DFT in our DFT code, on the host's r²SCAN lattice, with the supercell fixed and all atoms free. Forms were relaxed from many starts and joined by climbing-image elastic bands, in r²SCAN at 420 eV, in 64 sites with one mean-value k-point. The search then went on from its low forms and hops in 256 sites with the Γ point. In all it took 291 relaxations and 229 bands in r²SCAN. r²SCAN's barrier is from single points on the deciding structures, at 520 eV with one mean-value k-point. HSE06's adds to each of those the change from r²SCAN to HSE06 in the 64-site cell, where both relaxed the forms and the bands. HSE06 had no search of its own. The number of unpaired electrons was held, and a path on which it changes could be lower. A charged cell has a uniform background, and no correction, which would nearly cancel in a barrier. There is no zero-point, thermal, spin–orbit or added dispersion term.", "known_errors": "Against measured barriers of interstitials, r²SCAN missed 13 in covalent semiconductors, mostly silicon, by 0.11 eV on average (at worst 0.75 too low); 5 of H, Li and He in TiO₂, SnO₂ and In₂O₃ by 0.42 eV on average (at worst 1.15 too low); and 10 loosely measured ones, most in nitrides, by 0.43 eV on average (at worst 1.15 too low). HSE06 did about as well. None was of a halogen or in HfO₂, ZrO₂ or Al₂O₃, and a measured barrier can include trapping or be along a harder direction. The search can miss a lower form or path. A second one, with other random starts and twice the effort, moved 3 of 97 barriers by over 0.1 eV. VASP, on the same structures, came within 0.02 eV of 18 r²SCAN barriers of closed-shell defects in hosts with a gap, on average, and 0.11 at worst.", "doubts": ["Some of these results are doubtful; see the notes after them."], "migration_barrier_eV": {"r2SCAN": 1.78, "HSE06": 1.75}, "r2SCAN_barrier_is_for_travel": "along [0 1 0]", "directions": {"about": "These are r²SCAN's as relaxed, and those by extent count from form A. Directions and planes are in the conventional cell, and stand for their equivalents, which together may span more dimensions than one path does. All but the lowest had a lighter search, and so are upper bounds.", "r2SCAN_barriers_by_extent_of_travel_eV": {"along [0 1 0]": 1.78, "in all three dimensions": 2.15}}, "path": {"about": "Structures and energies here are r²SCAN's as relaxed, before the final single points, and energies count from form A. A letter stands for all of a form's copies by symmetry, and a hop may be taken either way. Up to five of the lowest forms are listed, with those on the path. Other atoms than those named may lie well off their sites.", "forms": {"A": {"r2SCAN_energy_eV": 0.0, "is": "Pd between the sites. Nearest to the guest are 6 F at 2.07 to 2.14 Å."}, "B": {"r2SCAN_energy_eV": 0.9, "is": "Pd between the sites. Nearest to the guest are 6 F at 2.06 to 2.29 Å."}, "C": {"r2SCAN_energy_eV": 0.97, "is": "Pd between the sites. Nearest to the guest are 6 F at 2.04 to 2.34 Å."}, "D": {"r2SCAN_energy_eV": 1.09, "is": "Pd between the sites. Nearest to the guest are 6 F at 2.01 to 2.24 Å."}, "E": {"r2SCAN_energy_eV": 1.39, "is": "Pd between the sites. Nearest to the guest are 6 F at 1.99 to 2.33 Å."}}, "hops": [{"hop": 1, "between": ["A", "D"], "largest_moves": "Pd by 1.4 Å", "r2SCAN_energies_along_it_eV": [0.0, 0.15, 0.73, 1.0, 1.18, 1.09]}, {"hop": 2, "between": ["D", "D"], "largest_moves": "Pd by 1.4 Å", "r2SCAN_energies_along_it_eV": [1.09, 1.36, 1.78, 1.47, 1.16, 1.09], "is_the_highest": true, "its_moments_or_occupations_change_on_the_way": true}], "a_sequence_of_hops_that_repeats": [1, 2, 1], "at_the_highest_saddle": "Nearest to the guest are 5 F at 1.98 to 2.31 Å."}, "other_spins_with_energies_over_this_lowest_form": [{"unpaired_electrons": 0, "is_a_closed_shell": true, "lowest_form_eV": {"r2SCAN": 0.19, "HSE06": 0.06}, "top_of_its_path_eV": {"r2SCAN": 1.75, "HSE06": 1.63}}], "r2SCAN_as_relaxed_by_sites_in_the_supercell_eV": {"64": 1.94, "256": 1.78, "64, for the larger cell's form and saddle": 1.99}, "structures": {"about": "The cells are the host's r²SCAN ones. The atoms are those within 4.5 Å of the guest, in Å from it, as r²SCAN relaxed them. The saddle needn't lie beside the lowest form.", "space_group": "Pnma (62)", "conventional_cell_ang": [[6.374, 0.0, 0.0], [0.0, 6.862, 0.0], [0.0, 0.0, 4.377]], "supercell_ang": [[12.748, 0.0, -8.754], [-12.748, 0.0, -8.754], [0.0, 13.723, 8.754]], "lowest_form": ["Pd 0.00 0.00 0.00", "F -0.33 -1.94 -0.62", "F 0.34 1.94 0.63", "F 1.06 0.48 -1.74", "F -1.05 -0.49 1.75", "F -2.03 0.38 -0.56", "F 2.02 -0.38 0.57", "F -1.02 -0.43 -2.77", "F 1.02 0.43 2.78", "Y -0.98 1.82 -2.29", "Y 0.98 -1.82 2.29", "Y 2.47 1.89 -0.35", "Y -2.46 -1.89 0.36", "Y 0.83 -1.83 -2.66", "Y -0.82 1.82 2.67", "F 0.94 2.97 -1.68", "F -0.93 -2.98 1.68", "F -2.06 2.93 -0.58", "F 2.07 -2.94 0.59", "F -2.94 1.70 1.80", "F 2.94 -1.71 -1.79", "F -3.32 -1.73 -1.75", "F 3.32 1.73 1.76", "F -4.18 -0.45 0.55", "F 4.19 0.44 -0.54", "F -1.09 -3.05 -2.79", "F 1.09 3.05 2.80", "F -1.06 3.87 1.71", "Y -4.01 1.72 -0.23", "F 1.06 -3.88 -1.70", "Y 4.01 -1.73 0.24", "F -3.14 1.68 -2.57", "F 3.15 -1.69 2.58", "F 0.19 1.73 -4.11", "F 2.15 -0.43 -3.89", "F -2.14 0.42 3.89", "F -0.18 -1.73 4.11"], "highest_saddle": ["Pd 0.00 0.00 0.00", "F 1.63 0.06 -1.12", "F -1.42 -1.25 0.81", "F -1.38 1.34 0.74", "F 1.42 1.01 1.42", "F -1.74 0.00 -1.52", "F -0.09 -1.98 -1.62", "F -0.11 2.08 -1.67", "F 1.90 -1.34 1.50", "Y -0.39 0.06 2.76", "Y 0.14 0.05 -2.92", "Y -3.29 0.04 0.21", "Y 3.32 -0.02 0.31", "F -0.16 -2.15 2.72", "F 0.68 -3.41 0.33", "F 0.68 3.45 0.36", "F -0.20 2.28 2.73", "F -2.53 0.07 2.61", "F 2.97 2.17 -0.50", "F 3.04 -2.12 -0.65", "Y -1.49 -3.44 -0.34", "Y -1.50 3.51 -0.35", "F 1.95 -1.33 -3.03", "F 1.96 1.41 -3.03", "F -3.32 -2.09 -0.60", "F -3.33 2.15 -0.62", "Y 1.73 -3.40 -2.02", "F 1.13 0.01 4.18", "F -1.34 -1.24 -3.93", "Y 1.72 3.45 -2.01", "F -1.36 1.31 -3.93"]}, "notes_on_the_results": {"doubts": ["If the spin changes on the way, to 0 unpaired electrons, the barrier in HSE06 could be as low as 1.63 eV. The crossing between the spins wasn't calculated."]}, "warnings_in_any_run_including_those_set_aside": {"cutoff_below_recommended": "The cutoff of 420 eV is below the recommended 500 eV.", "changed_orbitals": "An atom's p, d or f electrons moved to other orbitals or atoms between two SCF runs.", "changed_spin": "The magnetic moment of an atom or the cell changed by 0.6 Bohr magnetons between two SCF runs.", "lost_moment": "An atom or the cell lost its initial magnetic moment.", "neb_electronic_states": "The barrier may be based on energies from two different electronic states.", "neb_end_point": "The first end point is at least 1.175 eV higher than another geometry on the same side of the energy maximum, so the barrier from this end point is underestimated.", "barrier_in_doubt": "The path is highest at an end point, so it has no barrier, to the accuracy of force_tolerance."}, "run_times": ["a first look at one charge, with several r²SCAN relaxations side by side, in our DFT code (65 atoms): 215 s on 16 vCPUs (AMD EPYC).", "a stretch of the search, which is many r²SCAN relaxations and elastic bands, in our DFT code, 8 runs (65 to 257 atoms): 2,923 to 7,202 s each on 16 vCPUs (AMD EPYC).", "r²SCAN single point, in our DFT code, 6 runs (65 atoms): 10 to 16 s each on 16 vCPUs (AMD EPYC).", "r²SCAN single point, at the higher cutoff and on the finer mesh, in our DFT code, 8 runs (257 atoms): 68 to 229 s each on 16 vCPUs (AMD EPYC).", "relaxations in r²SCAN and then in HSE06, in our DFT code, 2 runs (65 atoms): 57 to 105 s each on 16 vCPUs (AMD EPYC).", "elastic bands in r²SCAN and then in HSE06, with their ends' relaxations, in our DFT code, 6 runs (65 atoms): 160 to 1,114 s each on 16 vCPUs (AMD EPYC).", "HSE06 single point, in our DFT code, 2 runs (65 atoms): 40 to 81 s each on 16 vCPUs (AMD EPYC).", "r²SCAN single points that test a closed shell against spin-polarised states, in our DFT code (257 atoms): 263 s on 16 vCPUs (AMD EPYC).", "r²SCAN and HSE06 single points that test a closed shell against spin-polarised states, in our DFT code, 2 runs (65 atoms): 211 to 245 s each on 16 vCPUs (AMD EPYC)."]}